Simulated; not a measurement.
{"formula": "Sr2LaTa3O11", "space_group": "Immm", "property": "dielectric response", "method": {"name": "r²SCAN perturbation theory, at 0 K", "program": "dft", "known_error": "In our tests against measurements, in r²SCAN, electronic permittivities under 5, in transition metals' compounds, were typically 10% off (4 crystals)."}, "notes": ["The indices and the reflectance, at normal incidence, hold well below the gap and above the vibrations, and the polarisability is by Clausius and Mossotti's relation. A single permittivity is a mean over directions, and the single index and the reflectance follow from the mean electronic permittivity. The principal indices are listed lowest first, and the birefringence is their spread.", "Tensors have x along a and y in the plane of a and b, and a Born tensor is that of the atom at its site's listed position, with a row for each direction of the field. An element's sites are numbered in the structure's order.", "The listed frequencies are harmonic, at Γ and transverse, with each degenerate set given once, and a negative one is imaginary. Stability away from Γ wasn't calculated.", "The values leave out spin–orbit coupling.", "The remaining notes are on the crystal's structure and ground state.", "In a wide-gap oxide of Ti, V, Nb, Ta, Mo or W, the gap in r²SCAN is typically 0 to 15% below the measured edge of absorption, by our tests."], "values": {"static_permittivity": null, "electronic_permittivity": 4.18, "ionic_permittivity": null, "refractive_index": 2.04, "principal_refractive_indices": [1.985, 2.064, 2.08], "birefringence": 0.096, "reflectance_below_the_gap": 0.118, "electronic_polarisability_Å3_per_formula_unit": 29.9, "static_permittivity_tensor": null, "electronic_permittivity_tensor": [[4.33, 0, 0], [0, 4.26, 0], [0, 0, 3.94]], "born_charges_e": [{"site": "Sr", "mean": 2.69, "tensor": [[2.57, 0, 0], [0, 2.72, 0], [0, 0, 2.76]]}, {"site": "La", "mean": 3.93, "tensor": [[4.43, 0, 0], [0, 4.06, 0], [0, 0, 3.29]]}, {"site": "Ta1", "mean": 7.32, "tensor": [[7.86, 0, 0], [0, 9.13, 0], [0, 0, 4.98]]}, {"site": "Ta2", "mean": 6.48, "tensor": [[6.99, 0, 0], [0, 5.85, 0], [0, 0, 6.6]]}, {"site": "O1", "mean": -3.03, "tensor": [[-5.95, 0, 0], [0, -2.24, 0], [0, 0, -0.92]]}, {"site": "O2", "mean": -2.8, "tensor": [[-5.35, 0, 0], [0, -1.19, 0], [0, 0, -1.87]]}, {"site": "O3", "mean": -2.86, "tensor": [[-2.01, 0, 0], [0, -3.73, 1.61], [0, 1.39, -2.85]]}, {"site": "O4", "mean": -2.37, "tensor": [[-1.68, 0, 0], [0, -2.7, -1.07], [0, -1.06, -2.73]]}], "infrared_active_frequencies_cm-1": [-44, 55, 64, 95, 100, 113, 119, 141, 177, 178, 199, 226, 231, 248, 313, 333, 346, 359, 433, 561, 586, 603, 615, 667, 832], "permittivity_that_each_adds": null, "other_optical_frequencies_cm-1": [58, 71, 89, 110, 140, 155, 162, 231, 242, 258, 301, 304, 318, 349, 354, 359, 436, 475, 572, 585, 694, 823, 859], "highest_polar_longitudinal_frequency_cm-1": 845}, "structure": {"cell": {"a": 3.956, "b": 5.705, "c": 21.598}, "sites": [["Sr", "4i", 0, 0, 0.2962], ["La", "2b", 0, 0.5, 0.5], ["Ta", "2d", 0.5, 0, 0.5], ["Ta", "4i", 0, 0, 0.1356], ["O", "2c", 0.5, 0.5, 0], ["O", "4j", 0.5, 0, 0.1207], ["O", "8l", 0, 0.2366, 0.0596], ["O", "8l", 0, 0.2376, 0.1948]], "relaxed_in": "r²SCAN", "starting_structure": "a calculated one from the Materials Project"}, "ground_state": {"method": "r²SCAN", "program": "dft", "energy_above_hull_meV_per_atom": 24, "magnetic_order": "none"}, "notes_on_the_results": {"notes": ["The static permittivity is too unsure to count as a result. A vibration at Γ is imaginary, at 44i cm⁻¹, so in r²SCAN the crystal would distort, unless zero-point motion or heat holds it. The ions' response holds only at a minimum. Moving the atoms along the vibration at 44i cm⁻¹ would lower the space group to Imm2. From the electrons and the real vibrations alone, the static permittivity would be 62.9 along a, 28.7 along b and 18.4 along c, with a mean of 36.7.", "The lowest optical vibration's kinetic energy is 54% O and 43% La, and the highest one's 99% O.", "By site, the lowest vibration's kinetic energy is 43% La, 33% O3 and 17% O1.", "The structure's symmetry forbids piezoelectricity."]}, "run_times": {"this_property": ["r²SCAN DFPT Γ-point phonons, permittivity and Born charges with their ground state (17 atoms, 40 k-points, further k-points of its own for the field's response): 42 s on 16 vCPUs (AMD EPYC)."]}}